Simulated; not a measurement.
{"formula": "C34H18O2", "space_group": "C2", "property": "orbital make-up of the electronic states", "method": {"name": "r²SCAN+rVV10, with Löwdin's projections of the states", "program": "our DFT code", "known_error": "In our tests on 61 crystals, our DFT code and VASP agreed within 0.05 eV on a centre and 1 point on a share nine times in ten, but another choice of orbitals often changes a share by 10 to 60% of itself, and typically moves a centre by 0.1 eV, or by 0.3 for an early metal's d and 0.7 for a metal's p."}, "notes": ["Our DFT code projects the states on free atoms' orbitals, made orthogonal by Löwdin's method, and our own script averages over energy, so counts and shares are approximate.", "A shell's centre is the mean energy of the middle 80% of its filled states, over all its element's atoms, and its marks are the means around their 10% and 90% points. Its count includes its share of the bonds, so a formally empty shell has one too.", "What a shell has below the lowest energy that is counted, as in the 2s bands of N, O and F, is left out, so its count can be short.", "Energies are from the valence-band top, and states are counted down to −12 eV. A shell may have gaps between its marks, so its centre is a mean and needn't be a level. Weight in a distant band can pull a mark far out, and the centre too.", "The shares of the highest filled and the lowest empty state are means over any states that are degenerate with them. Those within 0.3 eV can differ, since a flatter band nearby can outweigh that state.", "The rest of the states lies in shells that aren't named, such as most elements' outer s, or in no orbital, as between the atoms."], "caution": "The crystal's structure or ground state is in some doubt; see the notes after the results.", "structure": {"cell": {"a": 13.468, "b": 6.372, "c": 12.624, "beta": 102.21}, "sites": [["C", "4c", 0.0208, 0, 0.1346], ["C", "4c", 0.0533, 0.3143, 0.031], ["C", "4c", 0.0534, 0.838, 0.2058], ["C", "4c", 0.0885, 0.1499, 0.1067], ["C", "4c", 0.1119, 0.0588, 0.6084], ["C", "4c", 0.1201, 0.4694, 0.0156], ["C", "4c", 0.1465, 0.8776, 0.5649], ["C", "4c", 0.1574, 0.8187, 0.2486], ["C", "4c", 0.1695, 0.3944, 0.7219], ["C", "4c", 0.1774, 0.4729, 0.3602], ["C", "4c", 0.1836, 0.1943, 0.6656], ["C", "4c", 0.1943, 0.1388, 0.1572], ["C", "4c", 0.2121, 0.6517, 0.3177], ["C", "4c", 0.2225, 0.465, 0.0711], ["C", "4c", 0.2266, 0.9646, 0.225], ["C", "4c", 0.2402, 0.8015, 0.8613], ["C", "4c", 0.2499, 0.3363, 0.4196], ["H", "4c", 0.0004, 0.7252, 0.2264], ["H", "4c", 0.0593, 0.015, 0.9015], ["H", "4c", 0.0315, 0.092, 0.5987], ["H", "4c", 0.0935, 0.5952, 0.9589], ["H", "4c", 0.0928, 0.7665, 0.5195], ["H", "4c", 0.0969, 0.4368, 0.3464], ["H", "4c", 0.1616, 0.7966, 0.8189], ["H", "4c", 0.2249, 0.1937, 0.4527], ["H", "4c", 0.2282, 0.0934, 0.941], ["O", "4c", 0.0882, 0.477, 0.7242]], "relaxed_in": "r²SCAN+rVV10", "starting_structure": "a measured one from the Crystallography Open Database"}, "values": {"filled_shells": {"C 2p": {"electrons_per_atom": 2.7, "centre_eV": -4.87, "lower_mark_eV": -9.3, "upper_mark_eV": -1.2}, "H 1s": {"electrons_per_atom": 0.7, "centre_eV": -5.9, "lower_mark_eV": -9.7, "upper_mark_eV": -3.3}, "O 2p": {"electrons_per_atom": 4.6, "centre_eV": -3.79, "lower_mark_eV": -7.0, "upper_mark_eV": -0.8}}, "shares_within_0.3_eV_of_the_valence_band_top_percent": {"C 2p": 98, "O 2p": 1, "the rest": 1}, "shares_within_0.3_eV_of_the_conduction_band_bottom_percent": {"C 2p": 81, "O 2p": 16, "the rest": 3}, "shares_of_the_highest_filled_state_percent": {"C 2p": 99, "the rest": 1}, "shares_of_the_lowest_empty_state_percent": {"C 2p": 81, "O 2p": 16, "the rest": 3}}, "ground_state": {"method": "r²SCAN+rVV10", "program": "our DFT code", "energy_above_hull_meV_per_atom": 194, "magnetic_order": "none"}, "notes_on_the_results": {"notes": ["The remaining notes are on the crystal's structure and ground state.", "Its volume ends 6% smaller than in the measured structure from which it began. The calculation leaves out thermal and zero-point expansion.", "In our tests on crystals of molecules, so narrow a gap in r²SCAN+rVV10 was typically 25 to 40% narrower than HSE06's, which may itself be too narrow."]}, "run_times": {"this_property": ["Our DFT code, r²SCAN+rVV10 single point with density of states (54 atoms, 75 k-points, 500-point k-mesh for the density of states): 3.1 min on 16 vCPUs (AMD EPYC)."]}}